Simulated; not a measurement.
{"material": "amorphous SiO₂/largely crystalline HfO₂ with an oxide layer of 75% Pa and 25% Eu", "family": "dipole layers between amorphous silica and largely crystalline hafnia", "design": {"dopant": "Pa", "codopant": "Eu", "share": 25}, "added_cations_1e14_per_cm2": {"Eu": 1.81, "Pa": 5.44}, "method": "Learned potentials made this structure. NEP89 quenched the two films, and PET-MAD relaxed them, and then, with every mass set to 25 u, melted the middle of the stack at 5000 K, held it at 3200 K for 4.5 ps, cooled it to 1400 K in 9 ps and then to 100 K, and relaxed it. r²SCAN in VASP at 420 eV (PAW, Γ point, dipole correction) then relaxed it for up to 12 steps, towards 0.12 eV/Å. Atoms tagged 0 stayed where the potentials put them, and those tagged 2 moved as one body. A threshold shift is the vacuum step of a blank, which is the same stack with a layer of HfO₂, less this stack's. The learned potential is poor for open 4f shells, so it melted Y in place of Eu, and only the DFT relaxation tells the two apart. There Eu is trivalent, with its 4f electrons held in the core, so their levels are left out of the gap. Our DFT code has no PAW file of Eu, Gd or Yb with 4f in the core, so VASP calculated these cells. The undoped ones are our DFT code's.", "check_against_measurements": "This method missed its check: for six elements, differences between mean shifts were 0.32 V off, where 0.25 was allowed and predicting no change gives 0.44. That supports a large change's direction, and not its size. The other quantities are unchecked. No measured shift was compared for Eu. No measured shift was compared for Pa.", "limits": "There is no silicon channel, gate metal or fixed charge, and the layer was put at the interface by hand. The potentials have no explicit long-range electrostatics. PET-MAD's energies favour large dipoles more than r²SCAN's do, so it probably exaggerates differences between layers. The slab's free faces can set its gap. The melt's height is fixed by an assumed volume for each oxide, which the added thickness mostly repeats.", "note": "This is one small glass. Its step scatters from glass to glass by 0.6 to 1.2 V, depending on the layer, so only the mean of many is a prediction. A state's shares are of its weight inside VASP's PAW spheres, and another division would give other shares.", "zero_of_the_shifts": "The blank only adds HfO₂ to HfO₂, which should shift nothing, yet its vacuum step lies 0.26 ± 0.05 V from that of the stack with no layer, for an unknown cause. So the zero of these shifts is unsure by about that much, and those from the blank were mostly more negative than the measured ones.", "threshold_shift_of_all_cells_V": {"mean": -0.34, "standard_error": 0.055, "cells": 128, "mean_from_the_stack_with_no_layer": -0.075}, "r2SCAN": {"vacuum_step_hafnia_less_silica_eV": -0.869, "slab_gap_eV": 2.266, "highest_filled_state_shares": {"O": 0.9, "Si": 0.0, "Hf": 0.08, "Pa": 0.02, "Eu": 0.0}, "lowest_empty_state_shares": {"O": 0.02, "Si": 0.0, "Hf": 0.0, "Pa": 0.98, "Eu": 0.0}, "threshold_shift_V": -0.739, "largest_force_left_eV_per_angstrom": 0.387, "dopants": {"Eu": {"effective_coordination_number": 5.03, "oxygen_bond_angstrom": 2.305, "share_of_its_oxygens_on_Si": 0.45, "share_of_its_oxygens_on_Hf": 0.36}, "Pa": {"effective_coordination_number": 4.81, "oxygen_bond_angstrom": 2.135, "share_of_its_oxygens_on_Si": 0.46, "share_of_its_oxygens_on_Hf": 0.38}}, "Si_O_Si_bridges": 39, "oxygens_on_one_Si": 18, "O_O_bonds": 0}, "structure_from_the_learned_potentials": {"cell_angstrom": [10.5, 10.5, 30.0], "elements": "O O O Si O Si O Si O O O Si Si O Si O Si O O Si O O O Si Si O O O Si Si O Si O Si O Si O Si O Si O O Si O Si O O O O Si O O O O O O O O O O Si O Si O Si O O O O O Si O Hf Hf O Hf O O O O O O Hf O Hf Hf O Hf O Hf O O O O O Hf Hf Hf O O Hf O Hf O O O O Hf Hf O O O Hf O O O Hf O O Hf O O O Hf O O O O O O Hf O Hf O O O Hf O O Hf O O Hf O Pa O Pa O O Pa O O O O O Pa O O Eu O O O Eu O O Pa O O O Pa", "tags": "11101001101000111110100100000011100101010110010010110101001111001000111022211212212212111122111211121212112121212212112221222121211121221212122111111111111111111111111111", "positions_angstrom": [[2.298, 5.455, 9.947], [1.314, 1.516, 15.724], [0.404, 9.357, 14.964], [3.048, 6.274, 8.692], [5.679, 5.803, 10.087], [3.704, 4.766, 6.227], [3.866, 1.414, 7.737], [8.182, 2.096, 14.06], [7.056, 3.998, 17.375], [5.513, 8.206, 5.612], [1.777, 6.07, 18.574], [8.765, 9.824, 6.545], [5.03, 0.634, 8.554], [2.208, 0.648, 5.788], [3.748, 2.217, 10.513], [4.437, 8.203, 14.597], [5.644, 7.186, 9.274], [6.574, 7.419, 12.604], [8.596, 1.587, 10.039], [8.962, 6.721, 6.736], [3.407, 0.136, 14.297], [8.94, 5.704, 8.016], [10.147, 10.12, 5.7], [1.64, 9.079, 11.535], [7.987, 1.631, 8.531], [7.657, 6.452, 5.765], [0.04, 3.918, 9.173], [5.44, 9.821, 7.663], [5.764, 9.775, 6.056], [8.961, 4.293, 8.812], [1.462, 10.477, 10.626], [6.404, 8.786, 11.772], [1.084, 3.974, 11.665], [3.611, 1.467, 6.137], [2.461, 5.691, 5.624], [4.013, 9.351, 13.523], [8.666, 0.412, 7.735], [8.127, 4.219, 11.871], [1.766, 6.825, 7.871], [0.799, 9.498, 9.36], [6.324, 6.992, 7.81], [8.255, 4.336, 10.261], [10.492, 8.183, 13.938], [6.371, 1.542, 8.604], [6.106, 6.777, 6.204], [8.517, 5.337, 15.583], [8.414, 3.063, 7.882], [5.112, 5.533, 5.801], [4.354, 0.75, 10.021], [1.471, 6.856, 6.262], [6.141, 8.41, 10.194], [9.764, 9.592, 9.792], [4.819, 0.511, 5.46], [2.981, 8.982, 16.687], [8.879, 8.308, 7.141], [1.963, 4.203, 14.366], [3.632, 4.993, 7.847], [3.628, 3.132, 5.814], [1.495, 8.189, 10.15], [8.84, 5.369, 12.709], [3.931, 7.824, 16.127], [4.081, 5.28, 12.201], [1.202, 9.896, 6.207], [1.726, 8.403, 5.727], [5.229, 4.743, 11.257], [1.096, 9.805, 7.811], [4.09, 7.516, 8.89], [7.354, 10.024, 5.728], [2.875, 8.724, 12.464], [0.246, 8.948, 12.403], [1.404, 4.003, 10.089], [10.402, 6.494, 5.994], [4.072, 9.436, 24.106], [9.329, 9.431, 24.118], [5.219, 0.683, 24.54], [0.375, 0.931, 18.892], [6.91, 7.789, 20.898], [0.293, 2.431, 22.721], [4.367, 4.162, 17.473], [5.545, 5.935, 22.721], [5.215, 4.186, 24.535], [7.006, 9.428, 18.831], [4.068, 5.932, 24.105], [8.075, 2.431, 22.535], [5.902, 0.705, 19.06], [1.41, 0.683, 23.003], [6.485, 5.982, 19.137], [10.096, 0.535, 15.521], [8.562, 2.768, 12.587], [8.244, 5.944, 20.335], [0.296, 9.432, 22.723], [8.07, 5.934, 22.534], [1.864, 0.749, 20.784], [1.649, 4.148, 20.883], [2.146, 2.004, 18.468], [1.405, 7.682, 22.999], [5.792, 3.995, 19.166], [2.647, 5.92, 20.405], [9.823, 0.223, 17.403], [2.779, 0.688, 24.478], [8.564, 2.623, 20.462], [10.472, 7.677, 24.533], [5.653, 7.83, 19.044], [5.215, 7.683, 24.536], [7.147, 2.333, 19.092], [5.788, 5.0, 14.907], [8.033, 0.683, 24.496], [8.229, 9.432, 20.468], [4.07, 2.432, 24.108], [4.319, 9.905, 19.249], [2.818, 5.929, 22.516], [4.875, 3.373, 10.431], [1.406, 4.181, 23.0], [2.824, 9.444, 22.518], [5.208, 7.629, 17.113], [5.55, 9.436, 22.726], [2.864, 2.608, 20.33], [6.887, 4.146, 20.887], [2.776, 4.184, 24.474], [9.327, 2.428, 24.118], [0.29, 5.93, 22.717], [5.356, 1.265, 17.125], [8.03, 7.683, 24.491], [6.66, 4.183, 23.017], [10.472, 4.18, 24.535], [3.428, 2.005, 12.083], [2.823, 2.43, 22.517], [0.507, 1.226, 12.92], [2.776, 7.685, 24.468], [1.252, 9.467, 18.887], [2.674, 9.293, 20.299], [0.452, 4.787, 16.633], [9.324, 5.929, 24.117], [6.864, 0.502, 20.927], [8.029, 4.182, 24.491], [8.079, 9.44, 22.535], [9.106, 4.07, 17.158], [10.476, 0.68, 24.538], [9.003, 2.53, 15.434], [6.665, 0.684, 23.02], [9.187, 5.611, 18.48], [5.549, 2.433, 22.727], [6.66, 7.684, 23.018], [8.699, 0.554, 13.929], [2.435, 4.52, 16.519], [9.488, 0.643, 20.362], [7.482, 6.311, 14.19], [3.959, 7.504, 20.054], [7.689, 9.761, 11.708], [9.412, 0.369, 11.558], [9.793, 2.706, 18.629], [9.35, 7.75, 19.998], [9.373, 4.36, 20.773], [3.12, 6.399, 15.998], [2.406, 2.751, 9.74], [5.701, 3.202, 15.892], [9.334, 7.988, 16.98], [4.033, 4.516, 20.088], [2.051, 5.624, 12.684], [6.54, 4.411, 12.184], [5.242, 9.642, 12.518], [1.567, 7.661, 20.912], [3.244, 0.588, 16.699], [4.718, 2.164, 19.822], [0.946, 6.933, 13.936], [2.193, 2.105, 13.736], [8.911, 7.906, 14.043], [3.64, 2.614, 15.422], [6.604, 2.176, 14.257], [0.13, 7.35, 18.081]]}, "structure_after_r2SCAN": {"cell_angstrom": [10.5, 10.5, 30.0], "elements": "O O O Si O Si O Si O O O Si Si O Si O Si O O Si O O O Si Si O O O Si Si O Si O Si O Si O Si O Si O O Si O Si O O O O Si O O O O O O O O O O Si O Si O Si O O O O O Si O Hf Hf O Hf O O O O O O Hf O Hf Hf O Hf O Hf O O O O O Hf Hf Hf O O Hf O Hf O O O O Hf Hf O O O Hf O O O Hf O O Hf O O O Hf O O O O O O Hf O Hf O O O Hf O O Hf O O Hf O Pa O Pa O O Pa O O O O O Pa O O Eu O O O Eu O O Pa O O O Pa", "tags": "11101001101000111110100100000011100101010110010010110101001111001000111022211212212212111122111211121212112121212212112221222121211121221212122111111111111111111111111111", "positions_angstrom": [[2.275, 5.469, 9.944], [1.278, 1.697, 15.618], [0.251, 9.552, 14.969], [3.048, 6.274, 8.692], [5.672, 5.836, 10.081], [3.704, 4.766, 6.227], [3.866, 1.414, 7.737], [7.942, 2.127, 13.928], [6.912, 4.204, 17.274], [5.513, 8.206, 5.612], [1.627, 6.267, 18.414], [8.765, 9.824, 6.545], [5.03, 0.634, 8.554], [2.208, 0.648, 5.788], [3.748, 2.232, 10.486], [4.299, 8.288, 14.577], [5.644, 7.215, 9.265], [6.53, 7.469, 12.55], [8.604, 1.624, 10.034], [8.962, 6.721, 6.736], [3.35, 0.25, 14.281], [8.94, 5.704, 8.016], [10.147, 10.12, 5.7], [1.597, 9.195, 11.522], [7.987, 1.631, 8.531], [7.657, 6.452, 5.765], [0.04, 3.918, 9.173], [5.44, 9.821, 7.663], [5.764, 9.775, 6.056], [8.961, 4.293, 8.812], [1.38, 10.581, 10.615], [6.356, 8.848, 11.744], [1.141, 3.901, 11.661], [3.611, 1.467, 6.137], [2.461, 5.691, 5.624], [3.957, 9.461, 13.509], [8.666, 0.412, 7.735], [8.101, 4.264, 11.832], [1.766, 6.825, 7.871], [0.74, 9.555, 9.355], [6.324, 6.992, 7.81], [8.237, 4.394, 10.237], [10.444, 8.35, 13.95], [6.371, 1.542, 8.604], [6.106, 6.777, 6.204], [8.579, 5.604, 15.58], [8.414, 3.063, 7.882], [5.112, 5.533, 5.801], [4.356, 0.762, 10.018], [1.471, 6.856, 6.262], [6.096, 8.475, 10.167], [9.718, 9.648, 9.806], [4.819, 0.511, 5.46], [2.662, 8.898, 16.592], [8.879, 8.308, 7.141], [1.889, 4.274, 14.314], [3.632, 4.993, 7.847], [3.628, 3.132, 5.814], [1.472, 8.269, 10.16], [8.848, 5.379, 12.692], [3.711, 7.81, 16.056], [4.053, 5.33, 12.189], [1.202, 9.896, 6.207], [1.726, 8.403, 5.727], [5.203, 4.788, 11.244], [1.096, 9.805, 7.811], [4.09, 7.516, 8.89], [7.354, 10.024, 5.728], [2.842, 8.851, 12.43], [0.212, 9.076, 12.402], [1.419, 4.0, 10.07], [10.402, 6.494, 5.994], [3.868, 9.715, 23.964], [9.125, 9.71, 23.976], [5.015, 0.962, 24.398], [0.172, 1.283, 18.792], [6.703, 8.04, 20.783], [0.089, 2.71, 22.58], [4.323, 4.251, 17.349], [5.34, 6.214, 22.579], [5.011, 4.465, 24.393], [6.738, 9.664, 18.756], [3.864, 6.212, 23.964], [7.871, 2.71, 22.393], [5.67, 0.956, 18.971], [1.206, 0.962, 22.862], [6.346, 6.22, 19.014], [10.016, 0.814, 15.334], [8.455, 2.767, 12.476], [8.075, 6.2, 20.232], [0.092, 9.712, 22.581], [7.866, 6.214, 22.393], [1.659, 1.052, 20.658], [1.47, 4.46, 20.766], [1.92, 2.431, 18.374], [1.201, 7.961, 22.858], [5.611, 4.245, 19.031], [2.471, 6.207, 20.257], [9.756, 0.624, 17.226], [2.575, 0.967, 24.337], [8.318, 2.86, 20.35], [10.268, 7.956, 24.391], [5.489, 8.022, 18.956], [5.01, 7.962, 24.395], [6.908, 2.562, 18.98], [5.93, 5.036, 14.802], [7.829, 0.962, 24.355], [8.003, 9.692, 20.354], [3.865, 2.712, 23.966], [3.989, 10.265, 19.0], [2.614, 6.208, 22.375], [4.864, 3.404, 10.436], [1.202, 4.46, 22.859], [2.62, 9.723, 22.376], [4.982, 7.772, 17.076], [5.346, 9.715, 22.585], [2.681, 2.914, 20.233], [6.681, 4.412, 20.766], [2.571, 4.463, 24.332], [9.123, 2.708, 23.976], [0.086, 6.209, 22.576], [5.224, 1.371, 17.015], [7.826, 7.963, 24.35], [6.456, 4.463, 22.875], [10.268, 4.459, 24.394], [3.386, 1.983, 12.035], [2.618, 2.71, 22.375], [0.377, 1.276, 13.081], [2.572, 7.964, 24.327], [1.123, 9.839, 18.739], [2.489, 9.605, 20.189], [0.358, 4.522, 16.571], [9.12, 6.208, 23.975], [6.642, 0.764, 20.811], [7.825, 4.461, 24.349], [7.875, 9.72, 22.394], [8.941, 4.386, 17.154], [10.272, 0.959, 24.396], [8.683, 2.645, 15.3], [6.46, 0.963, 22.879], [9.099, 5.918, 18.391], [5.345, 2.712, 22.586], [6.455, 7.963, 22.876], [8.519, 0.605, 13.818], [2.319, 4.479, 16.56], [9.256, 0.864, 20.206], [7.498, 6.408, 14.117], [3.784, 7.835, 19.967], [7.655, 9.81, 11.671], [9.351, 0.425, 11.575], [9.548, 2.98, 18.626], [9.153, 8.04, 19.932], [9.134, 4.603, 20.668], [3.065, 6.327, 15.882], [2.424, 2.768, 9.673], [5.643, 3.253, 15.797], [9.197, 8.359, 17.019], [3.824, 4.807, 19.893], [1.976, 5.739, 12.655], [6.53, 4.5, 12.15], [5.215, 9.712, 12.522], [1.362, 7.947, 20.712], [3.06, 0.561, 16.709], [4.514, 2.441, 19.713], [0.943, 7.136, 13.981], [2.152, 2.255, 13.658], [8.87, 8.022, 13.956], [3.564, 2.779, 15.402], [6.36, 2.219, 14.049], [0.04, 7.734, 18.106]]}, "run_times": ["melt and quench of 2 cells with the learned potential PET-MAD, 64 runs (170 atoms): 2,748 to 5,863 s each on 4 vCPUs (AMD EPYC, Intel Xeon).", "r²SCAN relaxation in VASP, 128 runs (170 atoms): 1,240 to 6,112 s each on 16 vCPUs (AMD EPYC, Intel Xeon).", "HSE06 single point in VASP, 4 runs (170 atoms): 1,778 to 3,280 s each on 16 vCPUs (AMD EPYC)."]}